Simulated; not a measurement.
{"material": "amorphous SiO₂/largely crystalline HfO₂ with an oxide layer of 75% Ba and 25% Y", "family": "dipole layers between amorphous silica and largely crystalline hafnia", "design": {"dopant": "Ba", "codopant": "Y", "share": 25}, "added_cations_1e14_per_cm2": {"Ba": 5.44, "Y": 1.81}, "method": "Learned potentials made this structure. NEP89 quenched the two films, and PET-MAD relaxed them, and then, with every mass set to 25 u, melted the middle of the stack at 5000 K, held it at 3200 K for 4.5 ps, cooled it to 1400 K in 9 ps and then to 100 K, and relaxed it. r²SCAN at 500 eV (PAW, Γ point, dipole correction) then relaxed it for up to 12 steps, towards 0.12 eV/Å. Atoms tagged 0 stayed where the potentials put them, and those tagged 2 moved as one body. The undoped stacks' and crystalline oxides' values were calculated beforehand in the DFT code, with the same PAW files. A threshold shift is the vacuum step of a blank, which is the same stack with a layer of HfO₂, less this stack's.", "check_against_measurements": "This method missed its check: for six elements, differences between mean shifts were 0.32 V off, where 0.25 was allowed and predicting no change gives 0.44. That supports a large change's direction, and not its size. The other quantities are unchecked. No measured shift was compared for Ba. Measured with Y alone, in other stacks: −0.14 V for 0.1 nm of its oxide, and −0.22 V for 0.7 nm (Zheng et al., IEEE Transactions on Electron Devices, 2022).", "limits": "There is no silicon channel, gate metal or fixed charge, and the layer was put at the interface by hand. The potentials have no explicit long-range electrostatics. PET-MAD's energies favour large dipoles more than r²SCAN's do, so it probably exaggerates differences between layers. The slab's free faces can set its gap. The melt's height is fixed by an assumed volume for each oxide, which the added thickness mostly repeats.", "note": "This is one small glass. Its step scatters from glass to glass by 0.6 to 1.2 V, depending on the layer, so only the mean of many is a prediction. A state's shares are as the DFT code divides it among the atoms, and another division would give other shares.", "zero_of_the_shifts": "The blank only adds HfO₂ to HfO₂, which should shift nothing, yet its vacuum step lies 0.26 ± 0.05 V from that of the stack with no layer, for an unknown cause. So the zero of these shifts is unsure by about that much, and those from the blank were mostly more negative than the measured ones.", "threshold_shift_of_all_cells_V": {"mean": -1.22, "standard_error": 0.086, "cells": 128, "mean_from_the_stack_with_no_layer": -0.955}, "r2SCAN": {"vacuum_step_hafnia_less_silica_eV": -0.823, "slab_gap_eV": 3.75, "highest_filled_state_shares": {"O": 0.94, "Si": 0.0, "Hf": 0.05, "Ba": 0.0, "Y": 0.0}, "lowest_empty_state_shares": {"O": 0.59, "Si": 0.06, "Hf": 0.02, "Ba": 0.33, "Y": 0.01}, "threshold_shift_V": -0.279, "largest_force_left_eV_per_angstrom": 1.167, "dopants": {"Ba": {"effective_coordination_number": 4.52, "oxygen_bond_angstrom": 2.669, "share_of_its_oxygens_on_Si": 0.58, "share_of_its_oxygens_on_Hf": 0.62}, "Y": {"effective_coordination_number": 6.21, "oxygen_bond_angstrom": 2.303, "share_of_its_oxygens_on_Si": 0.45, "share_of_its_oxygens_on_Hf": 0.64}}, "Si_O_Si_bridges": 41, "oxygens_on_one_Si": 14, "O_O_bonds": 0}, "structure_from_the_learned_potentials": {"cell_angstrom": [10.5, 10.5, 29.0], "elements": "O Si O Si O O Si Si O Si O Si O O O O Si O O O O Si Si O O O Si O O O O O Si O O O O Si O O O O Si O O Si Si Si O O O Si O O Si O O O O O O Si Si O O O O O Si Si Si Si O O O O O Hf O Hf O Hf O O O O Hf O O O Hf O O O Hf Hf O O O O O Hf O O O Hf O O O O O Hf Hf Hf Hf Hf Hf O O Hf O O O O Hf Hf O Hf O O Hf O Hf O O O O Hf Hf Hf O O O O O O O O O Ba O O Ba Ba Ba Y O O Ba Y Ba", "tags": "11000111100000111010100001100110101010001001010000001100100111111111110012121112111122121221121111122122122212211212212221221212222211112212121111111111111111111", "positions_angstrom": [[5.97, 9.571, 16.192], [7.597, 3.759, 10.245], [5.775, 4.204, 5.277], [0.482, 7.724, 5.921], [7.397, 4.171, 7.287], [2.779, 3.613, 9.706], [8.839, 2.172, 13.66], [5.563, 6.582, 12.42], [7.259, 5.16, 9.613], [7.151, 4.893, 5.84], [1.87, 5.605, 8.156], [2.647, 4.184, 8.166], [4.549, 8.046, 6.178], [10.038, 4.964, 7.152], [6.835, 2.614, 9.369], [0.459, 7.434, 11.881], [10.474, 6.068, 11.232], [0.224, 9.252, 5.376], [7.774, 7.602, 9.292], [6.677, 8.81, 7.291], [7.628, 1.358, 14.303], [1.114, 0.074, 5.829], [10.056, 5.0, 5.521], [2.691, 8.866, 8.082], [0.391, 0.531, 7.197], [2.888, 3.477, 12.451], [3.544, 4.64, 13.494], [0.072, 7.45, 7.496], [1.223, 1.496, 5.048], [10.179, 6.091, 9.649], [8.964, 1.743, 12.02], [8.544, 4.627, 5.016], [0.327, 8.65, 12.99], [0.797, 4.043, 5.04], [1.202, 5.03, 11.367], [3.434, 2.932, 5.332], [6.661, 9.982, 9.628], [5.918, 7.465, 6.81], [4.088, 4.281, 7.431], [10.306, 6.548, 5.038], [2.607, 5.802, 14.106], [8.363, 1.619, 7.382], [0.286, 5.98, 8.177], [0.928, 2.394, 11.157], [2.669, 10.062, 5.882], [7.949, 4.832, 12.782], [9.507, 0.617, 8.004], [7.537, 9.067, 8.637], [5.611, 6.534, 8.102], [2.092, 7.518, 5.869], [8.942, 9.605, 8.109], [4.738, 3.371, 6.234], [9.192, 3.463, 10.123], [9.852, 1.036, 9.546], [7.131, 2.637, 7.772], [1.788, 3.089, 7.294], [7.113, 3.837, 11.774], [5.706, 2.26, 7.005], [6.842, 6.506, 5.872], [8.507, 3.816, 13.892], [1.71, 9.48, 12.818], [9.877, 2.113, 10.73], [6.553, 6.564, 9.458], [9.155, 5.56, 12.01], [4.146, 3.875, 14.767], [5.066, 7.883, 13.197], [4.552, 5.336, 12.42], [5.806, 6.944, 10.847], [7.323, 9.501, 17.111], [1.963, 3.66, 11.127], [1.808, 2.898, 5.656], [3.081, 8.616, 6.516], [9.488, 7.77, 19.599], [2.051, 8.878, 23.98], [0.585, 6.38, 17.586], [5.551, 8.876, 23.976], [9.048, 6.186, 15.976], [0.352, 6.186, 19.742], [7.084, 8.382, 18.209], [3.802, 2.478, 23.542], [0.202, 4.16, 18.871], [0.49, 2.521, 20.012], [8.819, 2.522, 20.057], [3.767, 7.461, 16.135], [3.804, 3.948, 22.151], [7.303, 3.947, 22.16], [7.545, 4.008, 19.34], [2.06, 6.435, 23.924], [1.574, 7.813, 19.948], [0.3, 3.951, 22.163], [7.3, 2.474, 23.546], [0.606, 7.988, 14.541], [2.655, 2.514, 19.777], [9.05, 6.434, 23.931], [3.688, 7.511, 19.992], [0.312, 9.462, 19.532], [5.613, 7.704, 20.323], [0.397, 9.224, 17.552], [2.085, 5.13, 20.402], [2.054, 3.627, 23.972], [7.305, 1.222, 21.96], [3.715, 0.674, 19.607], [3.809, 6.476, 21.965], [0.293, 1.225, 21.965], [8.32, 3.572, 17.428], [5.554, 5.065, 22.448], [0.298, 9.196, 22.166], [7.304, 6.474, 21.969], [1.025, 3.942, 16.102], [3.8, 9.196, 22.159], [9.049, 3.625, 23.98], [9.98, 4.669, 16.967], [3.833, 4.254, 19.494], [3.802, 7.727, 23.552], [4.073, 9.419, 16.849], [0.301, 7.73, 23.559], [9.051, 5.066, 22.455], [2.024, 10.364, 20.396], [5.552, 1.182, 23.912], [7.301, 7.726, 23.556], [3.8, 1.221, 21.96], [9.021, 10.254, 20.346], [7.303, 9.194, 22.161], [5.552, 6.432, 23.925], [10.173, 7.821, 16.302], [0.299, 2.478, 23.55], [5.604, 4.731, 20.338], [5.552, 10.31, 22.442], [0.303, 6.477, 21.974], [9.049, 8.877, 23.984], [2.049, 10.313, 22.448], [5.548, 3.624, 23.972], [7.459, 7.18, 19.842], [7.207, 5.8, 18.463], [3.637, 6.133, 18.623], [8.921, 5.357, 20.373], [2.049, 1.186, 23.916], [9.049, 10.314, 22.449], [7.409, 0.96, 19.825], [2.054, 5.067, 22.45], [4.091, 3.888, 17.588], [9.047, 1.183, 23.923], [0.358, 1.039, 18.852], [3.689, 9.143, 18.821], [10.282, 1.912, 14.267], [7.603, 0.442, 17.797], [5.574, 0.142, 20.319], [4.06, 0.837, 17.653], [8.54, 9.046, 16.119], [9.841, 1.063, 16.589], [3.11, 9.962, 15.249], [6.267, 2.482, 19.12], [2.133, 1.355, 13.916], [6.482, 6.535, 16.193], [7.176, 9.924, 12.547], [2.829, 5.231, 16.442], [6.922, 6.022, 13.232], [9.412, 9.328, 12.924], [5.819, 2.293, 16.418], [2.993, 8.056, 14.122], [4.224, 0.068, 8.877]]}, "structure_after_r2SCAN": {"cell_angstrom": [10.5, 10.5, 29.0], "elements": "O Si O Si O O Si Si O Si O Si O O O O Si O O O O Si Si O O O Si O O O O O Si O O O O Si O O O O Si O O Si Si Si O O O Si O O Si O O O O O O Si Si O O O O O Si Si Si Si O O O O O Hf O Hf O Hf O O O O Hf O O O Hf O O O Hf Hf O O O O O Hf O O O Hf O O O O O Hf Hf Hf Hf Hf Hf O O Hf O O O O Hf Hf O Hf O O Hf O Hf O O O O Hf Hf Hf O O O O O O O O O Ba O O Ba Ba Ba Y O O Ba Y Ba", "tags": "11000111100000111010100001100110101010001001010000001100100111111111110012121112111122121221121111122122122212211212212221221212222211112212121111111111111111111", "positions_angstrom": [[6.511, 8.885, 15.948], [7.662, 3.695, 10.201], [5.775, 4.204, 5.277], [0.482, 7.724, 5.921], [7.397, 4.171, 7.287], [2.857, 3.697, 9.707], [8.992, 2.157, 13.838], [5.686, 6.56, 12.282], [7.413, 5.14, 9.614], [7.151, 4.893, 5.84], [1.87, 5.605, 8.156], [2.647, 4.184, 8.166], [4.549, 8.046, 6.178], [10.038, 4.964, 7.152], [6.853, 2.588, 9.36], [0.227, 7.426, 11.803], [10.523, 5.948, 11.256], [0.224, 9.252, 5.376], [7.842, 7.564, 9.205], [6.677, 8.81, 7.291], [7.932, 1.015, 14.254], [1.114, 0.074, 5.829], [10.056, 5.0, 5.521], [2.691, 8.866, 8.082], [0.391, 0.531, 7.197], [3.06, 3.295, 12.377], [3.787, 4.397, 13.416], [0.072, 7.45, 7.496], [1.223, 1.496, 5.048], [10.216, 5.961, 9.675], [9.291, 1.786, 12.2], [8.544, 4.627, 5.016], [0.75, 8.475, 12.996], [0.797, 4.043, 5.04], [1.341, 5.035, 11.47], [3.434, 2.932, 5.332], [6.705, 9.855, 9.755], [5.918, 7.465, 6.81], [4.088, 4.281, 7.431], [10.306, 6.548, 5.038], [2.752, 5.362, 14.18], [8.363, 1.619, 7.382], [0.286, 5.98, 8.177], [1.05, 2.392, 11.042], [2.669, 10.062, 5.882], [7.978, 4.681, 12.726], [9.507, 0.617, 8.004], [7.537, 9.067, 8.637], [5.611, 6.534, 8.102], [2.092, 7.518, 5.869], [8.942, 9.605, 8.109], [4.738, 3.371, 6.234], [9.24, 3.362, 10.107], [9.855, 0.959, 9.593], [7.131, 2.637, 7.772], [1.788, 3.089, 7.294], [7.127, 3.731, 11.711], [5.706, 2.26, 7.005], [6.842, 6.506, 5.872], [8.251, 3.667, 13.95], [2.242, 9.003, 12.589], [9.988, 2.072, 10.748], [6.651, 6.502, 9.367], [9.324, 5.251, 12.077], [4.617, 3.572, 14.504], [5.268, 7.951, 12.935], [4.614, 5.363, 12.375], [5.797, 6.875, 10.692], [7.79, 8.539, 16.887], [2.073, 3.649, 11.124], [1.808, 2.898, 5.656], [3.081, 8.616, 6.516], [10.0, 6.79, 19.16], [2.584, 7.896, 23.724], [1.215, 5.352, 17.231], [6.085, 7.894, 23.72], [9.647, 5.163, 15.73], [0.884, 5.19, 19.433], [7.416, 7.416, 17.926], [4.335, 1.496, 23.286], [0.671, 3.168, 18.52], [1.021, 1.474, 19.703], [9.417, 1.538, 19.849], [4.366, 6.804, 15.924], [4.338, 2.966, 21.895], [7.837, 2.965, 21.904], [8.24, 3.056, 19.042], [2.593, 5.453, 23.668], [2.064, 6.864, 19.677], [0.834, 2.969, 21.907], [7.834, 1.492, 23.29], [0.984, 7.556, 14.39], [3.206, 1.606, 19.512], [9.584, 5.452, 23.675], [4.221, 6.665, 19.826], [0.826, 8.492, 19.248], [6.146, 6.81, 20.133], [0.957, 8.222, 17.279], [2.595, 4.18, 20.122], [2.588, 2.645, 23.716], [7.839, 0.24, 21.704], [4.236, -0.226, 19.465], [4.343, 5.494, 21.71], [0.827, 0.243, 21.709], [8.892, 2.646, 17.148], [6.087, 4.083, 22.192], [0.832, 8.214, 21.91], [7.838, 5.492, 21.713], [1.99, 3.005, 15.997], [4.333, 8.214, 21.903], [9.583, 2.643, 23.724], [10.64, 3.555, 16.503], [4.383, 3.367, 19.258], [4.336, 6.745, 23.296], [4.622, 8.704, 16.704], [0.834, 6.748, 23.303], [9.585, 4.084, 22.2], [2.483, 9.483, 20.141], [6.086, 0.2, 23.656], [7.835, 6.744, 23.3], [4.334, 0.239, 21.704], [9.562, 9.258, 20.092], [7.837, 8.212, 21.905], [6.086, 5.45, 23.669], [10.699, 6.834, 16.105], [0.833, 1.496, 23.294], [6.13, 3.78, 20.102], [6.086, 9.328, 22.187], [0.837, 5.495, 21.718], [9.583, 7.896, 23.728], [2.583, 9.332, 22.192], [6.082, 2.642, 23.716], [7.968, 6.246, 19.611], [7.711, 4.856, 18.277], [4.192, 5.299, 18.455], [9.49, 4.42, 20.12], [2.583, 0.204, 23.66], [9.583, 9.332, 22.193], [7.972, 0.01, 19.602], [2.588, 4.085, 22.194], [4.742, 3.131, 17.345], [9.581, 0.201, 23.667], [0.842, 0.073, 18.46], [4.193, 8.29, 18.622], [10.333, 2.28, 14.754], [8.257, -0.585, 17.593], [6.131, -0.786, 20.083], [4.681, 0.059, 17.561], [8.979, 7.973, 15.919], [10.33, -0.134, 16.117], [3.419, 9.401, 15.303], [6.923, 1.567, 18.889], [2.524, 1.355, 14.357], [7.009, 5.448, 16.046], [7.783, 9.596, 12.548], [3.428, 4.664, 16.403], [7.055, 5.991, 13.048], [10.143, 9.607, 13.326], [6.405, 1.476, 16.358], [3.336, 7.608, 14.074], [3.998, -0.932, 10.047]]}, "run_times": ["melt and quench of 2 cells with the learned potential PET-MAD, 64 runs (161 atoms): 1,936 to 6,638 s each on 4 vCPUs (AMD EPYC, Intel Xeon).", "r²SCAN relaxation, 128 runs (161 atoms): 107 to 960 s each on 16 vCPUs (AMD EPYC, Intel Xeon).", "HSE06 single point, 4 runs (161 atoms): 423 to 945 s each on 16 vCPUs (AMD EPYC, Intel Xeon)."]}